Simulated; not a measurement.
{"formula": "Pd4AgB", "space_group": "Immm", "property": "plasma frequency and Fermi velocity", "method": {"name": "r²SCAN", "program": "The DFT code and BoltzTraP2 26.3.1", "known_error": "In our tests on 28 metals, its plasma frequencies missed the measured ones by 13% in the median and were mostly too high, most of all in the magnets Fe and FeSn, at 1.7 and 2.6 times the measured."}, "notes": ["BoltzTraP2 interpolated the bands from 1376 irreducible k-points. The sums over the Fermi surface are at 300 K, without spin–orbit coupling. The plasma frequency is Drude's, unscreened. All electrons are taken to have one mean free path λ, which isn't calculated. Correlations that make electrons heavier are left out."], "structure": {"cell": {"a": 4.842, "b": 5.559, "c": 12.624}, "sites": [["Pd", "4g", 0, 0.2567, 0], ["Pd", "4i", 0, 0, 0.1904], ["Pd", "8l", 0, 0.2486, 0.386], ["Ag", "4j", 0.5, 0, 0.3065], ["B", "4e", 0.3124, 0, 0]], "relaxed_in": "r²SCAN", "starting_structure": "a calculated one from the Alexandria database"}, "values": {"plasma_frequency_eV": 4.14, "rms_fermi_velocity_1e5_m_per_s": 5.64, "resistivity_times_mean_free_path_1e-16_ohm_m2": 17.0, "lowest_plasma_frequency_eV": 4.05, "highest_plasma_frequency_eV": 4.23, "resistivity_times_mean_free_path_along_best_axis_1e-16_ohm_m2": 16.4, "resistivity_times_mean_free_path_along_worst_axis_1e-16_ohm_m2": 17.5}, "ground_state": {"method": "r²SCAN", "program": "dft", "energy_above_hull_meV_per_atom": 79, "magnetic_order": "none"}, "notes_on_the_results": {"notes": ["The plasma frequency is 4.23 eV along b, 4.13 along c and 4.05 along a, with a root mean square of 4.14. On their own k-mesh, these sums have 0.29 states per eV and atom at the Fermi level.", "The resistivity times λ is 16.4 × 10⁻¹⁶ Ω m² along a, 17.1 along c and 17.5 along b, with a harmonic mean of 17.0."]}, "run_times": {"this_property": ["r²SCAN single point with band energies, 8 runs (12 atoms, 256 k-points): from 10 s (bands at 93 k-points) to 37 s (bands at 320 k-points) on 16 vCPUs (Intel Xeon), summing to 3.1 min.", "BoltzTraP2, band interpolation and Boltzmann transport, 4 runs (12 atoms, 6 bands): from 4 s (93 irreducible k-points) to 10 s (1,376 irreducible k-points) on 4 vCPUs (AMD EPYC), summing to 23 s.", "Together these used 52 vCPU-minutes."]}}